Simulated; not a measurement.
{"formula": "Ca2Sn2AsP", "space_group": "P4mm", "property": "relaxed structure and formation energy", "method": {"name": "r²SCAN+rVV10", "program": "dft"}, "notes": ["A learned potential took the relaxation's first steps, and DFT finished it. No distortion of lower symmetry was looked for, except any that an order of spins or orbitals brings, so the crystal may be unstable against one.", "The values with spin–orbit coupling rest on a further run, with no atom moved. All the others leave it out.", "The hull is built from a list of measured and predicted phases of these elements, in the same method. Most of those were relaxed by a learned potential and then loosely by DFT, which in a few left the potential's cell as it was.", "The states at the Fermi level are averaged over about 0.1 eV.", "A label such as Ca1 counts that element's sites, in the structure's order.", "Our list of phases has no other structure of this formula, so none was compared."], "values": {"formation_energy_eV_per_atom": -0.875, "energy_above_hull_meV_per_atom": 2, "cohesive_energy_eV_per_atom": 3.87, "band_gap_eV": 0.0, "states_at_fermi_level_per_eV_per_atom": 0.23, "unenhanced_sommerfeld_coefficient_mJ_per_K2_per_mol_of_atoms": 0.55, "density_g_per_cm3": 4.5, "volume_Å3_per_atom": 26.04, "magnetic_order": "none", "formation_energy_with_spin_orbit_eV_per_atom": -0.874, "band_gap_with_spin_orbit_eV": 0.0, "states_at_fermi_level_with_spin_orbit_per_eV_per_atom": 0.23, "dimensions_of_bonding": 3, "is_polar": true, "nearest_neighbours_Å": {"Sn–P": 2.47, "Sn–As": 2.55, "Ca–P": 2.89, "Ca–As": 2.94}, "neighbours": {"Ca1": "1 As at 2.94 Å and 4 P at 2.97 Å [CaAsP₄ square pyramid]", "Ca2": "1 P at 2.89 Å and 4 As at 2.97 Å [CaPAs₄ square pyramid]", "Sn1": "1 As at 2.55 Å and 4 Sn at 3.09 Å", "Sn2": "1 P at 2.47 Å and 4 Sn at 3.09 Å", "As": "1 Sn at 2.55 Å and 5 Ca (1 at 2.94 and 4 at 2.97 Å) [AsSnCa₅ octahedron]", "P": "1 Sn at 2.47 Å and 5 Ca (1 at 2.89 and 4 at 2.97 Å) [PSnCa₅ octahedron]"}, "shortest_distances_of_other_pairs_Å": {"Ca–Sn": 3.38}, "lowest_mixture_of_other_formulas": [{"formula": "CaSnAs", "space_group": "P4/nmm", "share_of_atoms": 0.5, "formation_energy_eV_per_atom": -0.88, "structure_is_from": "Alexandria"}, {"formula": "CaSnP", "space_group": "P4/nmm", "share_of_atoms": 0.5, "formation_energy_eV_per_atom": -0.874, "structure_is_by_analogy": true}], "energy_above_that_mixture_meV_per_atom": 2}, "structure": {"cell": {"a": 4.198, "c": 8.868}, "sites": [["Ca", "1a", 0, 0, 0], ["Ca", "1b", 0.5, 0.5, 0.3198], ["Sn", "1a", 0, 0, 0.619], ["Sn", "1b", 0.5, 0.5, 0.7156], ["As", "1a", 0, 0, 0.332], ["P", "1b", 0.5, 0.5, 0.9938]], "relaxed_in": "r²SCAN+rVV10", "before_relaxation": {"source": "a calculated one from the Open Quantum Materials Database", "space_group": "P4mm", "cell": {"a": 4.235, "c": 8.977}, "sites": [["Ca", "1a", 0, 0, 0], ["Ca", "1b", 0.5, 0.5, 0.3189], ["Sn", "1a", 0, 0, 0.6187], ["Sn", "1b", 0.5, 0.5, 0.7166], ["As", "1a", 0, 0, 0.3308], ["P", "1b", 0.5, 0.5, 0.9951]]}}, "notes_on_the_results": {"notes": ["Through its 1 As and 4 P, Ca1 shares edges with 8 Ca, and corners with 4 Ca (Ca–P–Ca 178°). Through its 4 As and 1 P, Ca2 shares edges with 8 Ca, and corners with 4 Ca (Ca–As–Ca 176°). That count leaves out Sn.", "The formation energy is relative to fcc Ca, grey Sn, grey As and black P (measured enthalpies usually start from red P or else from white P, which lies higher).", "No moments survive from a start with parallel spins."], "on_the_method": {"known_error": "On compounds with a large volume per atom in our tests, it missed measured formation enthalpies by 0.06 eV per atom and volumes by 1.7% on average. Its competing phases and elements may have used any of our builds. Put on one zero, their energies agreed within 0.13 meV per atom in nine of ten, but about one magnetic run in fifty ended in another state."}}, "run_times": {"relaxation_and_ground_state": ["The learned potential PET-MAD, first guess at the structure, which DFT may not use (6 atoms): 13 s on 4 vCPUs (AMD EPYC).", "r²SCAN+rVV10 single point, 4 runs (6 atoms): from 12 s (64 k-points, spin-polarised) to 28 s (576 k-points) on 4 vCPUs (Intel Xeon), summing to 84 s.", "r²SCAN+rVV10 relaxation (6 atoms, 294 k-points, 7 steps): 16 s on 16 vCPUs (Intel Xeon).", "r²SCAN+rVV10 single point with band energies (6 atoms, 294 k-points, bands at 144 k-points): 10 s on 16 vCPUs (Intel Xeon).", "r²SCAN+rVV10 single point with density of states (6 atoms, 128 k-points, 1,024-point k-mesh for the density of states): 31 s on 4 vCPUs (Intel Xeon).", "r²SCAN+rVV10+SOC single point with density of states (6 atoms, 128 k-points, 1,024-point k-mesh for the density of states): 12 s on 16 vCPUs (AMD EPYC).", "Together these used 19 vCPU-minutes."]}}